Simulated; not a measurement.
{"formula": "MnAu2(CN)8·8H2O", "space_group": "P-1", "property": "magnetic ground state among collinear orders", "method": {"name": "r²SCAN+rVV10", "program": "dft", "known_error": "On insulators without a U in our tests, it told rightly whether a magnet has a net moment or is an antiferromagnet in 124 of 135, missed measured ordered moments by 0.4 μB on average, and gave an order to 9 of 22 that really have none. Its competing phases and elements may have used any of our builds. Put on one zero, their energies agreed within 0.13 meV per atom in nine of ten, but about one magnetic run in fifty ended in another state."}, "notes": ["The moments are spins alone, and a site's is that within a sphere whose radius is about 0.4 of its atom's shortest bond.", "The values with spin–orbit coupling rest on a further run, with no atom moved and the spins started along c. All the others leave it out.", "Without a U, the gap in r²SCAN+rVV10 of a compound with moments on an open d shell can be several times too narrow."], "caution": "Some of these results are doubtful; see the notes after them.", "structure": {"cell": {"a": 6.407, "b": 8.312, "c": 10.249, "alpha": 93.72, "beta": 104.51, "gamma": 99.55}, "sites": [["Mn", "1a", 0, 0, 0], ["Au", "1f", 0.5, 0, 0.5], ["Au", "1g", 0, 0.5, 0.5], ["C", "2i", -0.0062, 0.5752, 0.3187], ["C", "2i", 0.0985, 0.7299, 0.5891], ["C", "2i", 0.3273, 0.0077, 0.3102], ["C", "2i", 0.4518, 0.2236, 0.5525], ["O", "2i", 0.0182, 0.2654, 0.0304], ["O", "2i", 0.267, 0.0325, 0.9073], ["O", "2i", 0.4015, 0.4519, 0.163], ["O", "2i", 0.4116, 0.7017, 1.0005], ["N", "2i", -0.0156, 0.6155, 0.2121], ["N", "2i", 0.1561, 0.8627, 0.6422], ["N", "2i", 0.2313, 0.0128, 0.1997], ["N", "2i", 0.427, 0.3536, 0.5842], ["H", "2i", 0.0207, 0.3113, 0.9441], ["H", "2i", 0.1479, 0.3315, 0.0973], ["H", "2i", 0.2436, 0.9958, 0.8118], ["H", "2i", 0.2618, 0.7226, 0.9729], ["H", "2i", 0.3928, 0.1251, 0.9355], ["H", "2i", 0.4058, 0.6181, 0.0641], ["H", "2i", 0.473, 0.497, 0.2566], ["H", "2i", 0.4997, 0.3931, 0.1265]], "relaxed_in": "r²SCAN+rVV10", "starting_structure": "a calculated one from the Materials Cloud three-dimensional crystals database, as copied in the data set Massive Atomic Diversity"}, "values": {"magnetic_order": "ferromagnetic", "kind_of_order_is_decided_in_this_method": false, "net_moment_μB_per_formula_unit": 5.0, "magnetisation_T": 0.11, "site_moments_μB": {"Mn": 4.21}, "with_spin_orbit": {"sizes_of_spin_moments_μB": {"Mn": 4.21}, "net_spin_moment_μB_per_formula_unit": 5.0}, "without_it_on_the_same_k_points": {"sizes_of_spin_moments_μB": {"Mn": 4.21}, "net_spin_moment_μB_per_formula_unit": 5.0}, "list_of_orders": [{"order": "spins opposed in none of the Mn–Mn pairs at 6.41 Å, all at 8.31 Å and all at 10.25 Å", "energy_meV_per_magnetic_atom": -0.1}, {"order": "spins opposed in all of the Mn–Mn pairs at 6.41 Å, all at 8.31 Å and none at 10.25 Å", "energy_meV_per_magnetic_atom": -0.1}, {"order": "spins opposed in none of the Mn–Mn pairs at 6.41 Å, none at 8.31 Å and all at 10.25 Å", "energy_meV_per_magnetic_atom": -0.1}, {"order": "spins opposed in all of the Mn–Mn pairs at 6.41 Å, none at 8.31 Å and none at 10.25 Å", "energy_meV_per_magnetic_atom": -0.1}, {"order": "parallel spins", "energy_meV_per_magnetic_atom": 0}]}, "ground_state": {"method": "r²SCAN+rVV10", "program": "dft", "energy_above_hull_meV_per_atom": 299}, "notes_on_the_results": {"notes": ["By their coarse meshes of k-points, the list's energies can be several meV off.", "The lowest orders that were compared lie within 1 meV per magnetic atom of each other, so in this method the crystal would order only below about 10 K, if at all, unless other pairs of spins couple more strongly.", "The magnetic order is undecided, since the lowest states are too close to rank with confidence. One of them has opposed spins and no net moment, and the values are for another.", "No state is clearly lower than this one, of those found from eight collinear starts. The list's distances and energies, per Mn, are from rougher runs with fewer k-points, on the structure relaxed from parallel spins. With the full k-points, and relaxed only where that promised a gain, the best other state lies 0.1 meV per Mn lower. That is so slight that parallel spins are shown by convention. The list leaves out further states, from 0.0 up.", "Holding a net 1 μB per Mn in place of 5 costs 1.8 eV with no atom moved, so that wasn't relaxed. Holding a net 3 μB per Mn in place of 5 costs 1.6 eV with no atom moved, so that wasn't relaxed."]}}